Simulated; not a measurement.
{"material": "amorphous Al₇₇Ge₁₃B₁₀ oxide", "family": "silicate glasses and oxynitrides", "design": {"base": "Al", "second": "B", "second_percent": 10, "third": "Ge", "third_percent": 13, "fourth": null, "fourth_percent": 0, "nitrogen": 0}, "nominal_atomic_percent": {"Al": 30.02, "B": 3.9, "Ge": 5.07, "O": 61.01}, "method": "One cell of this glass, which learned potentials quenched from the melt and DFT then relaxed. One cell's values scatter about the glass's. Springs kept the hot anions from pairing. So fast a quench leaves more disorder than a real glass has, and the composition may really crystallise or unmix. VASP then calculated the cells in r²SCAN+rVV10 at one k-point, without spin. A cell counts as relaxed if no force is over 0.15 eV/Å. A learned potential proposes how the ions follow a strain or a field, and directions in which it slides are pinned. That can leave one cell's modulus a fifth too high. The moduli are Voigt's averages, an upper bound. Neighbours are counted within 1.32 times the cation's usual distance to its three nearest anions, and their means are over the cations. The mean bond length averages each kind of bond's median. The formation energy is from the elements' crystals and molecules, whose runs had their own cutoff and k-meshes, with no correction. The electrons' responses are plain r²SCAN's. The spectrum is of independent electrons on a finer mesh, with the empty bands raised by HSE06's shift. Tauc's line is fitted where α is 30,000 to 200,000 per cm, and no gap is given where it ends well below the cells' lowest transitions. The index is at 633 nm, from ε∞ in a finite field, with that spectrum's dispersion.", "check_against_measurements": {"summary": "Against measurements on dense films and bulk glasses of oxides and oxynitrides, this method's mean error, and its root-mean-square error in a change, were: density 1% low and 5% (45 cases); Young's modulus 18% low and 21% (29 cases); index 1% high and 3% (34 cases); dielectric constant κ 3% low and 37% (76 cases); Tauc gap 13% low and 23% (31 cases, and 1 with no value). Over amorphous materials of all sorts, they were 1% high and 2% for 50 bond lengths, and 1% high and 13% for 53 coordination numbers. No formation energy or thermal conductivity was compared.", "properties": {"density": {"bar": "met", "least_change_taken_as_resolved": "12%"}, "Young's modulus": {"bar": "missed, with an error in a change of 21% (23% among films), against a bar of 11% and 64% for predicting no change", "least_change_taken_as_resolved": "26%"}, "refractive index": {"bar": "missed, with an error in a change of 4.1% among films, against a bar of 3.5% and 19% for predicting no change", "least_change_taken_as_resolved": "7%"}, "dielectric constant κ": {"bar": "missed, with an error in a change of 37% (45% among films), against a bar of 15% and 90% for predicting no change", "least_change_taken_as_resolved": "57%"}, "Tauc gap": {"bar": "missed, with an error in a change of 23%, against a bar of 9% and 39% for predicting no change", "least_change_taken_as_resolved": "26%"}, "mean bond length": {"bar": "missed, with an error in a change of 2.7% among films, against a bar of 2% and 22% for predicting no change", "least_change_taken_as_resolved": "4%"}, "mean coordination number": {"bar": "missed, with an error in a change of 13% (15% among films), against a bar of 10% and 69% for predicting no change", "least_change_taken_as_resolved": "17%"}}}, "atoms_in_the_cell": {"Al": 30, "B": 4, "Ge": 5, "O": 61}, "density_g_per_cm3": 3.427, "youngs_modulus_gpa": 158.029, "mean_coordination": 4.564, "mean_bond_length_angstrom": 1.781, "formation_energy_ev_per_atom": -2.94, "static_dielectric_constant": 9.648, "refractive_index": 1.696, "tauc_gap_ev": 4.902, "bulk_modulus_gpa": 129.955, "shear_modulus_gpa": 60.906, "electronic_dielectric_constant": 2.834, "hse06_gap_between_levels_at_gamma_ev": 5.243, "failures": [], "structure_from_the_learned_potential": {"cubic_cell_side_angstrom": 10.214, "positions_angstrom": {"Al": [[8.36, 1.556, 3.899], [2.359, 1.832, 1.828], [3.976, 5.638, 2.276], [3.582, 0.12, 9.294], [4.601, 2.921, 0.252], [0.914, 7.469, 2.792], [3.834, 3.204, 4.513], [0.623, 0.333, 4.106], [8.603, 5.466, 2.556], [1.506, 3.896, 9.533], [7.338, 4.125, 5.584], [5.933, 1.437, 5.639], [9.612, 0.193, 8.388], [1.544, 5.374, 6.606], [9.036, 8.221, 0.419], [0.486, 7.637, 7.725], [9.729, 3.025, 7.909], [3.56, 8.819, 1.705], [2.838, 9.251, 4.769], [6.523, 8.36, 5.14], [6.273, 9.857, 0.044], [1.673, 0.513, 6.993], [6.25, 7.79, 1.902], [0.921, 9.747, 1.158], [5.02, 0.75, 2.821], [8.745, 8.51, 3.653], [9.655, 3.198, 1.091], [8.847, 6.298, 5.422], [6.506, 6.328, 7.762], [3.769, 2.621, 7.603]], "B": [[7.664, 1.342, 1.648], [7.254, 9.057, 7.795], [0.174, 6.263, 0.037], [10.033, 3.33, 5.273]], "Ge": [[4.578, 5.708, 5.416], [6.633, 4.924, 0.557], [6.616, 1.774, 8.73], [1.352, 4.425, 3.353], [3.609, 7.645, 7.632]], "O": [[1.251, 5.498, 0.009], [8.232, 7.915, 5.283], [3.162, 3.187, 6.116], [0.866, 9.326, 7.646], [4.317, 4.765, 3.741], [7.274, 8.445, 0.485], [7.638, 5.562, 6.677], [4.482, 7.267, 1.881], [6.54, 8.028, 7.286], [1.112, 4.102, 7.78], [7.002, 8.549, 3.27], [3.087, 0.978, 7.867], [6.76, 5.968, 9.416], [5.003, 1.15, 9.7], [5.344, 7.121, 4.8], [0.079, 6.477, 6.453], [2.085, 6.799, 7.867], [8.591, 9.096, 7.815], [10.0, 7.259, 9.317], [2.844, 5.886, 5.538], [4.15, 1.991, 1.752], [9.771, 3.485, 9.586], [4.759, 1.733, 4.337], [6.203, 3.285, 9.684], [4.73, 6.262, 7.363], [3.751, 9.686, 3.31], [6.933, 6.147, 1.954], [9.738, 8.739, 2.057], [5.195, 9.585, 1.403], [1.896, 8.234, 1.492], [1.303, 8.66, 4.095], [9.166, 3.563, 6.302], [6.839, 1.135, 2.731], [0.397, 1.501, 7.66], [3.334, 3.325, 9.222], [10.087, 4.278, 2.481], [5.535, 2.105, 7.288], [9.479, 6.428, 1.074], [0.762, 4.354, 5.051], [8.885, 1.824, 2.055], [5.561, 4.269, 5.761], [6.523, 10.027, 8.498], [7.999, 4.098, 1.342], [3.45, 8.746, 6.296], [1.167, 0.706, 2.491], [2.108, 5.902, 2.737], [6.236, 10.007, 5.509], [1.359, 2.846, 0.823], [9.121, 10.187, 4.181], [8.143, 5.002, 4.278], [9.644, 6.774, 3.587], [9.991, 2.239, 4.477], [8.289, 1.745, 8.181], [1.919, 0.536, 5.28], [7.363, 1.007, 0.389], [4.837, 4.601, 1.046], [2.405, 3.027, 3.324], [3.967, 8.634, 9.06], [2.591, 0.198, 0.545], [9.903, 9.839, 10.074], [7.311, 2.382, 5.064]]}}, "structure_relaxed_by_dft": {"cubic_cell_side_angstrom": 10.203, "positions_angstrom": {"Al": [[8.347, 1.54, 3.897], [2.355, 1.827, 1.829], [3.969, 5.638, 2.269], [3.58, 0.127, 9.292], [4.593, 2.92, 0.256], [0.92, 7.461, 2.795], [3.835, 3.196, 4.509], [0.622, 0.362, 4.113], [8.597, 5.458, 2.55], [1.51, 3.892, 9.522], [7.328, 4.114, 5.576], [5.928, 1.436, 5.643], [9.598, 0.202, 8.37], [1.543, 5.368, 6.603], [9.022, 8.21, 0.416], [0.493, 7.627, 7.718], [9.723, 3.021, 7.903], [3.552, 8.81, 1.696], [2.837, 9.232, 4.769], [6.511, 8.35, 5.133], [6.254, 9.84, 0.034], [1.682, 0.51, 6.987], [6.238, 7.786, 1.898], [0.91, 9.739, 1.158], [5.013, 0.745, 2.817], [8.736, 8.497, 3.652], [9.652, 3.199, 1.095], [8.84, 6.282, 5.411], [6.499, 6.318, 7.751], [3.762, 2.626, 7.595]], "B": [[7.656, 1.342, 1.64], [7.234, 9.061, 7.756], [0.17, 6.249, 0.036], [10.023, 3.325, 5.271]], "Ge": [[4.566, 5.7, 5.403], [6.626, 4.911, 0.557], [6.613, 1.771, 8.732], [1.36, 4.421, 3.354], [3.617, 7.635, 7.637]], "O": [[1.254, 5.492, 0.009], [8.215, 7.892, 5.271], [3.152, 3.18, 6.105], [0.867, 9.315, 7.636], [4.303, 4.755, 3.728], [7.26, 8.434, 0.476], [7.62, 5.554, 6.658], [4.476, 7.261, 1.867], [6.52, 8.015, 7.263], [1.116, 4.096, 7.771], [6.992, 8.548, 3.264], [3.086, 0.983, 7.869], [6.77, 5.961, 9.402], [4.996, 1.156, 9.696], [5.324, 7.121, 4.78], [0.076, 6.469, 6.452], [2.086, 6.787, 7.864], [8.572, 9.107, 7.778], [9.985, 7.255, 9.304], [2.829, 5.881, 5.524], [4.145, 1.987, 1.753], [9.757, 3.487, 9.578], [4.758, 1.722, 4.337], [6.197, 3.293, 9.678], [4.724, 6.24, 7.359], [3.749, 9.668, 3.31], [6.926, 6.143, 1.951], [9.721, 8.73, 2.051], [5.189, 9.577, 1.403], [1.888, 8.227, 1.486], [1.303, 8.647, 4.095], [9.154, 3.557, 6.302], [6.828, 1.138, 2.729], [0.404, 1.502, 7.642], [3.329, 3.325, 9.213], [10.08, 4.273, 2.481], [5.529, 2.11, 7.282], [9.46, 6.42, 1.074], [0.758, 4.357, 5.05], [8.883, 1.815, 2.05], [5.553, 4.252, 5.736], [6.502, 10.02, 8.479], [7.994, 4.087, 1.346], [3.448, 8.749, 6.306], [1.166, 0.703, 2.493], [2.112, 5.905, 2.733], [6.258, 9.998, 5.529], [1.359, 2.845, 0.823], [9.116, 10.168, 4.184], [8.146, 4.982, 4.269], [9.634, 6.766, 3.581], [9.986, 2.227, 4.476], [8.291, 1.741, 8.178], [1.927, 0.536, 5.276], [7.347, 1.005, 0.379], [4.825, 4.594, 1.049], [2.405, 3.013, 3.323], [3.969, 8.63, 9.069], [2.584, 0.205, 0.55], [9.888, 9.832, 10.055], [7.307, 2.373, 5.059]]}}, "run_times": ["melt and quench on the learned potential PET-MAD-S 1.6 (with VASP's single points, to correct its pressure), 6 runs (100 atoms): 6,679 to 8,645 s each on 4 vCPUs (AMD EPYC).", "r²SCAN+rVV10 relaxation in VASP, 6 runs (100 atoms): 539 to 901 s each on 16 vCPUs (AMD EPYC).", "r²SCAN response to a field in VASP, 4 runs (100 atoms): 999 to 1,650 s each on 16 vCPUs (AMD EPYC, Intel Xeon).", "r²SCAN+rVV10 force constants in VASP, 4 runs (100 atoms): 632 to 1,052 s each on 16 vCPUs (AMD EPYC, Intel Xeon).", "r²SCAN+rVV10 elastic constants in VASP, 6 runs (100 atoms): 1,054 to 1,746 s each on 16 vCPUs (AMD EPYC, Intel Xeon).", "HSE06 levels in VASP, 4 runs (100 atoms): 92 to 203 s each on 16 vCPUs (AMD EPYC, Intel Xeon).", "r²SCAN optical spectrum in VASP, 4 runs (100 atoms): 380 to 734 s each on 16 vCPUs (AMD EPYC, Intel Xeon)."]}